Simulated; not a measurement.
{"formula": "MgAu4Zn2Al", "space_group": "R-3m", "property": "plasma frequency and Fermi velocity", "method": {"name": "r²SCAN", "program": "The DFT code and BoltzTraP2 26.3.1", "known_error": "In our tests on 28 metals, its plasma frequencies missed the measured ones by 13% in the median and were mostly too high, most of all in the magnets Fe and FeSn, at 1.7 and 2.6 times the measured."}, "notes": ["BoltzTraP2 interpolated the bands from 169 irreducible k-points. The sums over the Fermi surface are at 300 K, without spin–orbit coupling. The plasma frequency is Drude's, unscreened. All electrons are taken to have one mean free path λ, which isn't calculated. Correlations that make electrons heavier are left out."], "structure": {"cell": {"a": 4.5, "c": 22.091}, "sites": [["Mg", "3a", 0, 0, 0], ["Au", "6c", 0, 0, 0.1293], ["Au", "6c", 0, 0, 0.3804], ["Zn", "6c", 0, 0, 0.2549], ["Al", "3b", 0, 0, 0.5]], "relaxed_in": "r²SCAN", "starting_structure": "a calculated one from the Alexandria database"}, "values": {"plasma_frequency_eV": 8.47, "rms_fermi_velocity_1e5_m_per_s": 13.7, "resistivity_times_mean_free_path_1e-16_ohm_m2": 9.69, "lowest_plasma_frequency_eV": 8.08, "highest_plasma_frequency_eV": 8.66, "resistivity_times_mean_free_path_along_best_axis_1e-16_ohm_m2": 9.26, "resistivity_times_mean_free_path_along_worst_axis_1e-16_ohm_m2": 10.7}, "ground_state": {"method": "r²SCAN", "program": "dft", "energy_above_hull_meV_per_atom": 27, "magnetic_order": "none"}, "notes_on_the_results": {"notes": ["The plasma frequency is 8.66 eV in the ab plane and 8.08 along c, with a root mean square of 8.47. On their own k-mesh, these sums have 0.24 states per eV and atom at the Fermi level.", "The resistivity times λ is 9.26 × 10⁻¹⁶ Ω m² in the ab plane and 10.7 along c, with a harmonic mean of 9.69."]}, "run_times": {"this_property": ["r²SCAN single point with band energies, 2 runs (8 atoms, 392 k-points): 16 s (bands at 88 k-points) and 24 s (bands at 169 k-points) on 4 vCPUs (AMD EPYC).", "r²SCAN single point with band energies (8 atoms, 392 k-points, bands at 320 k-points): 13 s on 16 vCPUs (AMD EPYC).", "BoltzTraP2, band interpolation and Boltzmann transport, 2 runs (8 atoms, 5 bands): 9 s (88 irreducible k-points) and 12 s (169 irreducible k-points) on 4 vCPUs (AMD EPYC).", "Together these used 7.5 vCPU-minutes."]}}